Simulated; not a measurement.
{"formula": "BaPbO2", "space_group": "P2_1/c", "property": "relaxed structure and formation energy", "method": {"name": "r²SCAN", "program": "dft", "known_error": "On oxides and halides in our tests, it missed measured formation enthalpies by 0.07 eV per atom and volumes by 1% on average. Its competing phases and elements may have used any of our builds. Put on one zero, their energies agreed within 0.13 meV per atom in nine of ten, but about one magnetic run in fifty ended in another state."}, "notes": ["A learned potential took the relaxation's first steps, and DFT finished it. No distortion of lower symmetry was looked for, except any that an order of spins or orbitals brings, so the crystal may be unstable against one.", "The values with spin–orbit coupling rest on a further run, with no atom moved. All the others leave it out. In our tests on four compounds of Pb, formation energies lay 0.12 eV per atom below measured enthalpies on average without the coupling, and 0.03 below with it.", "The hull is built from a list of measured and predicted phases of these elements, in the same method. Most of those were relaxed by a learned potential and then loosely by DFT, which in a few left the potential's cell as it was.", "Without spin–orbit coupling, which lowers free atoms of Tl, Pb, Bi and Po, the cohesive energy is too high.", "A label such as O1 counts that element's sites, in the structure's order.", "The formation energy is relative to bcc Ba, fcc Pb and O₂ molecules.", "The gap in r²SCAN is typically 20 to 30% too narrow, by our tests."], "values": {"formation_energy_eV_per_atom": -2.063, "energy_above_hull_meV_per_atom": 33, "cohesive_energy_eV_per_atom": 4.7, "band_gap_eV": 2.43, "gap_is_direct": false, "least_direct_gap_eV": 2.59, "density_g_per_cm3": 7.73, "volume_Å3_per_atom": 20.22, "magnetic_order": "none", "formation_energy_with_spin_orbit_eV_per_atom": -2.014, "band_gap_with_spin_orbit_eV": 2.35, "least_direct_gap_with_spin_orbit_eV": 2.42, "dimensions_of_bonding": 3, "is_polar": false, "nearest_neighbours_Å": {"Pb–O": 2.22, "Ba–O": 2.71}, "neighbours": {"Ba": "6 O at 2.71 to 2.84 Å", "Pb": "3 O (1 at 2.22 and 2 at 2.24 Å) [PbO₃ trigonal pyramid]", "O1": "1 Pb at 2.22 Å and 4 Ba at 2.71 to 2.84 Å", "O2": "2 Pb at 2.24 Å (119° apart) and 2 Ba at 2.75 and 2.83 Å"}, "shortest_distances_of_other_pairs_Å": {"Ba–Pb": 3.75, "Pb–Pb": 3.85, "Ba–Ba": 3.86}, "lowest_mixture_of_other_formulas": [{"formula": "Ba3PbO4", "space_group": "R3m", "share_of_atoms": 0.5, "formation_energy_eV_per_atom": -2.425, "structure_is_from": "our own calculations"}, {"formula": "BaPb3O4", "space_group": "P-62c", "share_of_atoms": 0.5, "formation_energy_eV_per_atom": -1.68, "structure_is_from": "the Materials Project"}], "energy_above_that_mixture_meV_per_atom": -10}, "structure": {"cell": {"a": 5.33, "b": 11.065, "c": 5.489, "beta": 91.97}, "sites": [["Ba", "4e", 0.0127, 0.1273, 0.2529], ["Pb", "4e", 0.4963, 0.6278, 0.7422], ["O", "4e", 0.0872, 0.1249, 0.7442], ["O", "4e", 0.4759, 0.6769, 0.1369]], "relaxed_in": "r²SCAN", "before_relaxation": {"source": "a guess, made by putting other elements into another crystal's structure, and relaxing or resizing it with learned potentials", "space_group": "P2_1/c", "cell": {"a": 5.335, "b": 11.09, "c": 5.476, "beta": 91.64}, "sites": [["Ba", "4e", 0.0112, 0.1272, 0.2526], ["Pb", "4e", 0.4976, 0.6286, 0.744], ["O", "4e", 0.0848, 0.1255, 0.7445], ["O", "4e", 0.4796, 0.675, 0.1435]]}}, "notes_on_the_results": {"notes": ["Through its 6 O, Ba shares edges with 4 Ba and 2 Pb, and corners with 6 Ba (Ba–O–Ba 146 to 163°) and 4 Pb. Through its 3 O, Pb shares edges with 2 Ba, and corners with 4 Ba and 2 Pb (Pb–O–Pb 119°).", "The crystal lies 33 meV per atom above another structure of this formula, one from our own calculations in space group P2_1/c too but with its atoms arranged differently. That structure has a formation energy of −2.096 eV per atom and 22.2 Å³ per atom, and is listed with 16 atoms in its primitive cell. On its own mesh of k-points, that structure's gap is 3.0 eV in r²SCAN.", "The relaxed crystal is itself among the listed phases, one built by analogy with a form of BaSnS₂.", "No moments survive from a start with parallel spins.", "The band gap is indirect, from a point near k = (0.5, 0, −0.33) to a point near k = (0.02, 0, −0.35). The least direct gap lies at a point near k = (0.5, 0, −0.33). Here k is in the reciprocal axes of the conventional cell."]}, "run_times": {"relaxation_and_ground_state": ["The learned potential PET-MAD, first guess at the structure, which DFT may not use (16 atoms): 10 s on 4 vCPUs (AMD EPYC).", "r²SCAN single point, 2 runs (16 atoms): 14 s (18 k-points) and 33 s (36 k-points, spin-polarised) on 4 vCPUs (Intel Xeon).", "r²SCAN single point (16 atoms, 128 k-points): 12 s on 16 vCPUs (Intel Xeon).", "r²SCAN relaxation (16 atoms, 36 k-points, 6 steps): 11 s on 16 vCPUs (Intel Xeon).", "r²SCAN single point with band energies, 2 runs (16 atoms, 36 k-points): 8 s (bands at 100 k-points) and 12 s (bands at 59 k-points) on 16 vCPUs.", "r²SCAN single point with band energies (16 atoms, 36 k-points, bands at 15 k-points): 21 s on 4 vCPUs (Intel Xeon).", "r²SCAN+SOC single point with band energies (16 atoms, 18 k-points, bands at 16 k-points): 17 s on 16 vCPUs (Intel Xeon).", "Together these used 21 vCPU-minutes."]}}